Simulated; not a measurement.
{"formula": "Sr2MgZn3", "space_group": "Imm2", "property": "Bader charges", "method": {"name": "r²SCAN, with Bader's analysis of the density", "program": "our DFT code", "known_error": "In our tests on over 100 crystals, our DFT code's and VASP's mean charges of an element differed by 0.01 e in the median, and by about 0.3 e at most, in perchlorates, where our DFT code's match a calculation with all the electrons."}, "notes": ["Sites are numbered by element in the order of the structure's list, and are given only where an element's atoms differ by 0.05 e or more.", "A Bader charge is not an oxidation state: in a salt it's usually smaller, and in an alloy it also counts how the atoms share the space.", "Our own script averages the atoms' charges, and gives any maximum of the density on a bond between two like atoms of a non-metal or metalloid to those atoms.", "Electrons between the atoms, as in an electride, count as an atom's unless the density has a maximum there."], "structure": {"cell": {"a": 4.358, "b": 4.616, "c": 16.338}, "sites": [["Sr", "2a", 0, 0, 0], ["Sr", "2b", 0, 0.5, 0.2681], ["Mg", "2a", 0, 0, 0.5947], ["Zn", "2a", 0, 0, 0.4228], ["Zn", "2b", 0, 0.5, 0.6852], ["Zn", "2b", 0, 0.5, 0.8428]], "relaxed_in": "r²SCAN", "starting_structure": "a calculated one from the Alexandria database"}, "values": {"mean_charges_e": {"Sr": 1.32, "Mg": 0.73, "Zn": -1.12}, "charges_of_unlike_sites_e": {"Zn1": -1.19, "Zn2": -1.5, "Zn3": -0.69}, "mean_basin_volumes_Å3": {"Sr": 22.2, "Mg": 18.8, "Zn": 33.7}}, "ground_state": {"method": "r²SCAN", "program": "our DFT code", "energy_above_hull_meV_per_atom": 48, "magnetic_order": "none"}, "run_times": {"this_property": ["Our DFT code, r²SCAN single point with Bader charges (6 atoms, 576 k-points): 33 s on 4 vCPUs (AMD EPYC)."]}}